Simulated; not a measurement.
{"step": "CHC* → C2* + H*", "face": "Ru(10-15)", "about": "Part of a network of reactions for the thermal atomic layer deposition of Ru on itself. The slab was cut from the crystal at rev-vdW-DF2's lattice (a = 2.711, c = 4.276 Å), and is 7.2 Å thick, with its lowest 50% of atoms held. It has narrow (0001) terraces, between steps of both close-packed sorts. In rev-vdW-DF2's tests of this slab with Cl, CO and an adatom, a finer k-mesh than the energies' moved an energy of adsorption by up to 0.01 eV (0.6%), a wider cell (where the site was the same) by 0.01 eV (0.6%), and more held layers by 0.13 eV (7.0%), where the percentages are of those energies' mean size.", "method": "Plane-wave PAW DFT in our DFT code. rev-vdW-DF2 made the structures and vibrations, from starts that learned potentials proposed, and r²SCAN+rVV10, optB88-vdW and RPBE are single points on those structures. optB88-vdW is close kin to rev-vdW-DF2, so their agreement shows little, and RPBE has no dispersion, so it binds large fragments too weakly. A star marks what is adsorbed. Each fragment is alone in its cell on a clean face, where a film that grows is crowded and rough. Energies are electronic, with no zero-point energy unless they say so. The slab is Ru80, with its lowest 40 atoms held, in a cell of 1.35 nm² by 22.5 Å, with a dipole correction. Its k-mesh is 2×2 shifted for structures and 3×3 for energies, which are extrapolated from a Gaussian smearing of 0.2 eV. Each energy had a search for lower electronic states. rev-vdW-DF2's also tested for a magnet, and the other methods have spin only where it found one. Wavenumbers are with the slab held still, so by the reduced mass the stretch of a bond to one of its atoms is too low, by up to about half where that atom is much the lighter. Reactants and products are each at their lowest found, and apart, from runs that aren't among those timed here. Atoms count as bonded within 1.22 times the sum of their covalent radii plus 0.1 Å, and hollows of different stacking aren't told apart.", "search": "The learned potential PET-MAD began 18 scans and 40 guesses with the bonds half made, and refined the lowest, which it also tried at 24 other places. Another learned potential climbed from 32 copies of the lowest tops. DFT tried 3 of the lowest paths, and a lower one may exist. Moves between sites and conformers are taken to be faster than the step. One calculator jumped between all these structures, which is the likely cause of any warning on its trajectory's energy.", "known_errors": ["Against 15 barriers of small molecules on Ru, Rh, Ir and NiAl, derived from measurements (three are those of functionals that match molecular beams, one of them RPBE), the mean absolute error was 0.41 eV (46% of the mean size) in rev-vdW-DF2, 0.50 (55%) in r²SCAN+rVV10, 0.35 (39%) in optB88-vdW and 0.16 (18%) in RPBE. On average rev-vdW-DF2 put the 7 from the gas 0.56 eV (77%) too low, the 5 splittings on the surface 0.29 eV (31%) too low and the 3 recombinations 0.28 eV (22%) too high. In rev-vdW-DF2, 29 differences between them of over 0.2 eV (0.87 on average) were 58% off, and 86% had the right sign. So rev-vdW-DF2 missed our pass mark (0.2 eV and 25%, with differences under 50% off and 85% right in sign). RPBE met it. Trends between faces are barely tested. No measured case had a halogen, a precursor or a large ligand, or was on Mo or a silicide.", "A random 162 steps were searched again on PET-MAD alone, about three times as hard and from another seed. In rev-vdW-DF2 its top was over 0.1 eV lower (about 14% of a typical barrier) in 24, and that much higher in 11. Only 10 of the lower ones were converged saddles that lead to the products, and those were at most 0.5 eV lower.", "As a test of the program alone, VASP made r²SCAN+rVV10 single points on the same structures for 1099 steps of smaller fragments without spin. Its barriers differed from our DFT code's by a mean 0.004 eV (0.6% of their mean size), and by at most 0.03."], "outcome": "The top is a saddle that was converged on DFT's forces, with a negative curvature along its mode. DFT relaxations from its two sides gave the structures before and after it. Those could stop at 0.05 eV/Å, so either may be a shelf and no true minimum.", "top_above_the_reactants_eV": {"rev-vdW-DF2": 0.74, "r²SCAN+rVV10": 0.7, "optB88-vdW": 0.81, "RPBE": 0.81, "range": "0.11 eV, 14% of their mean size (0.11 eV without RPBE)"}, "reaction_energy_eV": {"rev-vdW-DF2": -0.01, "r²SCAN+rVV10": -0.11, "optB88-vdW": 0.04, "RPBE": 0.05, "range": "0.16 eV, of values near zero (0.15 eV without RPBE)", "signs": "differ"}, "rates": {"about": "By transition-state theory, at kT/h over the highest in free energy of the top and the two sides, with no tunnelling, diffusion or count of equivalent paths. Where two fragments meet, a constant is per site, and is to be multiplied by both coverages. The adsorbate's atoms vibrate harmonically on a rigid slab, with imaginary modes and those under 50 cm⁻¹ raised to that, which understates the entropy of what is loosely bound.", "°C": [200, 300, 400], "forward": {"rev-vdW-DF2_zero_point_change_to_the_top_eV": -0.13, "rev-vdW-DF2_prefactor_over_the_top_at_300_°C_per_s": "1.3e+13", "log10_rate_constant_per_s": {"rev-vdW-DF2": [6.6, 7.8, 8.7], "r²SCAN+rVV10": [7.0, 8.1, 8.9], "optB88-vdW": [5.8, 7.1, 8.1], "RPBE": [5.8, 7.1, 8.1], "range": [1.2, 1.0, 0.8], "range_without_RPBE": [1.2, 1.0, 0.8]}}, "backward": {"rev-vdW-DF2_zero_point_change_to_the_top_eV": -0.02, "rev-vdW-DF2_prefactor_over_the_top_at_300_°C_per_s": "8.4e+12", "log10_rate_constant_per_s": {"rev-vdW-DF2": [5.1, 6.5, 7.5], "r²SCAN+rVV10": [4.5, 6.0, 7.1], "optB88-vdW": [4.9, 6.3, 7.3], "RPBE": [5.0, 6.5, 7.5], "range": [0.6, 0.5, 0.4], "range_without_RPBE": [0.6, 0.5, 0.4]}}}, "in_rev-vdW-DF2": {"apart": {"CHC*": "C to 3 Ru; C to 2 Ru", "C2*": "C to 3 Ru; C to 4 Ru", "H*": "H to 2 Ru"}, "along_the_path": {"before": {"eV_against_the_top_on_the_structures_mesh": -0.23, "parting_C2–H3_Å": 1.12, "bonded": "C to 4 Ru; C to 3 Ru"}, "top": {"eV_against_the_top_on_the_structures_mesh": 0.0, "parting_C2–H3_Å": 1.53, "bonded": "C to 2 Ru; C to 3 Ru; H to 1 Ru"}, "after": {"eV_against_the_top_on_the_structures_mesh": -0.68, "parting_C2–H3_Å": 3.11, "bonded": "C to 2 Ru; C to 3 Ru; H to 3 Ru"}}, "at_the_top": {"bonds_to_the_slab_Å": {"C1–Ru(s)": [2.03, 2.03], "C2–Ru(s)": [1.96, 2.14, 2.14], "H3–Ru(s)": [1.69]}, "own_bonds_Å": {"C1–C2": 1.37}, "bader_charge_e": -0.88, "bader_charges_e": {"C1": -0.38, "C2": -0.49, "H3": -0.01}, "work_function_eV": {"clean": 4.87, "with_it": 4.92}, "d_band_centre_of_the_bonded_atoms_when_clean_eV": -1.45, "largest_move_of_a_slab_atom_Å": 0.14, "wavenumbers_cm-1": "842i 308 311 342 356 405 614 1290 1765", "structure_Å": "C1 0.00 0.00 0.48; C2 -1.30 -0.14 0.05; H3 -2.52 -0.28 0.96; Ru(s) 1.56 -1.17 -0.10; Ru(s) 1.27 1.48 -0.10; Ru(s) -0.72 -1.49 -1.50; Ru(s) -1.02 1.30 -1.50; Ru(s) -3.13 -0.34 -0.63"}}, "run_times": ["a search for a fragment's poses with the learned potential PET-MAD (83 atoms): 253 s on 16 vCPUs (Intel Xeon).", "a search for a step's saddles with the learned potential PET-MAD (83 atoms): 419 s on 16 vCPUs (Intel Xeon).", "rev-vdW-DF2 search for a saddle and its ends in our DFT code, with the learned potential PET-MAD choosing the steps, 2 runs (83 atoms): 425 to 954 s each on 16 vCPUs (AMD EPYC, Intel Xeon).", "rev-vdW-DF2 relaxation of a slab in our DFT code (80 atoms): 45 s on 16 vCPUs (AMD EPYC).", "rev-vdW-DF2 single point on a slab in our DFT code, with a search for lower electronic states, 3 runs (80 to 83 atoms): 29 to 532 s each on 16 vCPUs (AMD EPYC).", "r²SCAN+rVV10 single point on a slab in our DFT code, with a search for lower electronic states, 2 runs (80 to 83 atoms): 156 to 191 s each on 16 vCPUs (AMD EPYC).", "optB88-vdW single point on a slab in our DFT code, with a search for lower electronic states, 2 runs (80 to 83 atoms): 54 to 66 s each on 16 vCPUs (AMD EPYC).", "RPBE single point on a slab in our DFT code, with a search for lower electronic states, 2 runs (80 to 83 atoms): 37 to 49 s each on 16 vCPUs (AMD EPYC).", "searches for saddles and their ends with a learned potential, and not DFT (83 atoms): 17 s on one shared H100.", "rev-vdW-DF2 force constants of an adsorbate by finite differences in our DFT code (83 atoms): 374 s on 16 vCPUs (AMD EPYC)."]}